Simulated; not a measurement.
{"material": "Fd-3m ZrW₂(100) on I4₁md NbAs(001)", "family": "joints between two conductors", "design": {"substrate": "NbAs", "film": "ZrW2", "fit": 1}, "method": "One abrupt interface between two stoichiometric slabs in vacuum, at 0 K, with the film strained to the substrate. Indices are on the axes of each space group's standard setting. Each crystal was relaxed beforehand in r²SCAN+rVV10 in VASP. The learned potential PET-MAD ranked its faces and endings, and with D3 chose the arrangement, and but for magnetic metals and some other magnets set the film's thinning and inner displacements and each slab's far face, which DFT holds as they are. On earlier builds of our DFT code (PAW, 480 eV, dipole correction), r²SCAN+rVV10 first relaxed up to 6 Å on each side of the interface, and the same atoms of each slab alone, for up to three pairs of endings. The reported pair is the one that then had the highest work of separation less the cost of its two cuts, which is the potential's less what the bare slabs gain in DFT. The (001) of NbAs is cut with its metal outermost. Wherever its bare slab's outer plane isn't yet wholly of As, the method starts that slab again with its outer bilayer slid and turned over, so that each Nb lies over an atom of As in the next bilayer, and each As over one of Nb. The film is then joined to the substrate again. PET-MAD, with D3, tries 48 placings of the two relaxed slabs as rigid bodies, and r²SCAN+rVV10 relaxes the best. That cell ends 0.74 J/m² below the first, so it's reported, and its positions from the learned potential are that placing's. In the reported joined cell, NbAs's outer plane is wholly of As. The other bare slab is the search's own, and may not be its lowest.", "check_against_measurements": {"summary": "The works were compared with published values for 30 pairs. The 6 pairs of solid elements, whose values rest on estimated surface energies, were 0.27 J/m² off (root mean square), but the 24 of a metal on a carbide, nitride or boride, mostly measured as liquid drops and then raised by 28% (the median by which the solid metals' calculated surface energies exceed their liquids' measured surface tensions), were 1.3 J/m² too high on average, and their differences hardly beat predicting none (1.15 against 1.26 J/m²). The work functions of 41 faces, nearly all of elements, were 0.31 eV off, and 0.11 eV too low on average. Works between other compounds, and the distance, are unchecked. About a fifth of the library was added after this comparison: most of its magnets, ordered alloys and semimetals, every crystal of over 24 atoms, and those with Pr, Nd or a noble gas.", "properties": {"work of separation": {"bar": "missed, with an error in a change of 1.18 J/m², against a bar of 0.45 and 1.44 for predicting no change", "least_change_taken_as_resolved": "1.45 J/m²"}, "contact potential": {"bar": "missed, with an error in a change of 0.41 eV, against a bar of 0.30 and 0.82 for predicting no change", "least_change_taken_as_resolved": "0.45 eV"}}}, "warnings": ["Nothing tests how far the two crystals would react in time, or whether this interface could be grown. Other faces, endings or oxygen contents can give very different values."], "caution": "Some of these results are doubtful; see the notes after them.", "substrate": {"formula": "NbAs", "space_group": "I4_1md", "lattice_lengths_A": [3.454, 3.454, 11.718], "face": "(001)", "cells_in_the_ending": 1, "outer_planes_before_relaxing": "Nb, As at 1.0 Å, Nb at 2.9 Å", "on_the_relaxed_bare_face": "each element's outermost atom lies at a depth of 0.0 Å for As and 1.0 Å for Nb", "bare_work_function_eV": 4.43}, "film": {"formula": "ZrW2", "space_group": "Fd-3m", "lattice_lengths_A": [7.607, 7.607, 7.607], "face": "(100)", "cells_in_the_ending": 1, "outer_planes_before_relaxing": "W₂, Zr at 1.0 Å, W₂ at 1.9 Å, Zr at 2.9 Å", "on_the_relaxed_bare_face": "each element's outermost atom lies at a depth of 0.0 Å for W and 0.8 Å for Zr", "note": "The lattice lengths are the unstrained crystal's, and the bare levels the strained film's.", "bare_work_function_eV": 4.16}, "fit": "2 cells of ZrW₂(100) on 5 of NbAs(001), with [010] along [2-10], in 59.6 Å² and 82 atoms; the film is strained by +1.5% and +1.5% in the plane and −1.3% along its normal", "values": {"work_of_separation_J_per_m2": 3.35, "shortest_distance_across_A": 2.45, "contact_potential_eV": -0.27}, "standard_errors": {}, "definitions": {"work_of_separation_J_per_m2": "The energy to part the interface into two relaxed slabs, with the film still strained.", "shortest_distance_across_A": "The shortest distance between an atom of the substrate and one of the film.", "contact_potential_eV": "The film's work function less the substrate's, on the bare faces that join."}, "search": ["the learned potential PET-MAD, with D3's dispersion, relaxed 32 placings of 2 pairs of endings, and has a work of separation of 4.66 J/m² for the first joined cell, against its own bare slabs", "NbAs ends, before relaxing and in one cell of its face, in Nb, As at 1.0 Å, Nb at 2.9 Å", "ZrW₂ ends, before relaxing and in one cell of its face, in W₂, Zr at 1.0 Å, W₂ at 1.9 Å, Zr at 2.9 Å"], "other_endings": ["ranked 0.11 J/m² behind, before the first pair was started again, was the pair with ZrW₂ ending in Zr, W₂ at 1.0 Å, Zr at 1.9 Å, W₂ at 2.9 Å", "only the first pair of endings was started again, so the others' values aren't given", "another pair of endings tied with the first, in that ranking or in the potential's alone"], "bonding": "shortest distance across 2.45 Å (W–As, the film's atom first); contacts within 1.17 times their covalent radii and 0.7 Å of both atoms' shortest: W–As 13.4 per nm² at 2.45–2.77 Å, Zr–As 6.7 per nm² at 2.92–2.94 Å, W–Nb 6.7 per nm² at 2.98–3.04 Å", "structure": {"cell_A": [[3.454, 6.907, 0.0], [-6.907, 3.454, 0.0], [0.0, 0.0, 38.4]], "symbols": "As Nb As Nb As Nb As Nb As Nb As Nb As Nb As Nb As Nb As Nb As Nb As Nb As Nb As Nb As Nb As Nb As Nb As Nb As Nb As Nb Zr W W Zr W W Zr W W Zr W W Zr W W Zr W W Zr W W Zr W W Zr W W Zr W W Zr W W Zr W W Zr W W Zr W W", "substrate_atoms": 40, "positions_from_the_learned_potential_A": [[-1.73, 5.17, 7.53], [-3.45, 3.45, 8.46], [-3.45, 5.17, 10.46], [-1.73, 3.45, 11.43], [-3.45, 3.45, 13.36], [-1.73, 5.18, 14.31], [-1.72, 1.72, 17.11], [-3.45, 6.9, 16.11], [-1.73, 8.63, 7.53], [-3.45, 6.9, 8.46], [-3.45, 8.63, 10.46], [-1.73, 6.9, 11.43], [-3.45, 6.9, 13.36], [-1.73, 8.63, 14.31], [-1.72, 5.17, 17.11], [0.0, 6.9, 16.11], [-5.18, 5.17, 7.53], [-3.45, 10.35, 8.46], [0.0, 1.72, 10.46], [-5.18, 3.45, 11.43], [-3.45, 10.36, 13.36], [-5.18, 5.18, 14.31], [-5.18, 5.18, 17.11], [0.0, 3.45, 16.11], [1.72, 5.17, 7.53], [0.0, 3.45, 8.46], [0.0, 5.17, 10.46], [-5.18, 6.9, 11.43], [0.0, 3.45, 13.36], [1.73, 5.18, 14.31], [1.73, 5.17, 17.11], [-3.45, 10.35, 16.11], [-1.73, 1.72, 7.53], [0.0, 6.9, 8.46], [0.0, 8.63, 10.46], [1.73, 6.9, 11.43], [0.0, 6.9, 13.36], [-1.73, 1.72, 14.31], [-1.72, 8.63, 17.11], [-3.45, 3.45, 16.11], [1.73, 5.16, 30.87], [-0.43, 2.98, 30.09], [-1.3, 5.61, 30.1], [0.86, 7.75, 29.24], [0.43, 4.73, 28.3], [-2.17, 3.86, 28.3], [-0.01, 1.7, 27.37], [1.29, 6.46, 26.43], [-3.02, 2.13, 26.43], [-0.87, 4.29, 25.49], [-1.3, 1.27, 24.55], [-5.62, 5.59, 24.55], [-3.46, 3.43, 23.63], [-0.43, 2.99, 22.66], [-1.3, 5.59, 22.66], [-4.32, 6.02, 21.76], [0.43, 4.72, 20.78], [-2.16, 3.86, 20.78], [-0.0, 1.7, 19.86], [1.26, 6.56, 19.1], [-2.99, 2.03, 19.1], [-3.45, 3.44, 30.87], [-2.16, 8.16, 30.09], [-6.48, 3.88, 30.1], [-4.32, 6.02, 29.24], [-4.75, 3.0, 28.3], [-3.89, 9.04, 28.3], [-1.73, 6.88, 27.37], [-3.89, 4.73, 26.43], [-4.75, 7.31, 26.43], [-2.59, 9.47, 25.49], [-3.03, 6.45, 24.55], [-0.44, 7.32, 24.55], [1.72, 5.16, 23.63], [-2.16, 8.17, 22.66], [-6.48, 3.87, 22.66], [0.86, 7.75, 21.76], [-4.75, 3.0, 20.78], [-3.89, 9.04, 20.78], [-1.73, 6.88, 19.86], [-3.92, 4.83, 19.1], [-4.72, 7.21, 19.1]], "relaxed_positions_A": [[-1.73, 5.17, 7.53], [-3.45, 3.45, 8.46], [-3.45, 5.17, 10.46], [-1.73, 3.45, 11.43], [-3.45, 3.45, 13.37], [-1.74, 5.18, 14.33], [-1.6, 1.72, 17.09], [-3.37, 6.84, 16.24], [-1.73, 8.63, 7.53], [-3.45, 6.9, 8.46], [-3.45, 8.63, 10.46], [-1.73, 6.9, 11.43], [-3.44, 6.91, 13.39], [-1.71, 8.62, 14.33], [-1.64, 5.11, 17.27], [-0.08, 6.96, 16.24], [-5.18, 5.17, 7.53], [-3.45, 10.35, 8.46], [0.0, 1.72, 10.46], [-5.18, 3.45, 11.43], [-3.44, 10.36, 13.36], [-5.17, 5.17, 14.3], [-5.3, 5.17, 17.08], [-0.04, 3.47, 16.07], [1.72, 5.17, 7.53], [0.0, 3.45, 8.46], [0.0, 5.17, 10.46], [-5.18, 6.9, 11.43], [-0.01, 3.44, 13.36], [1.73, 5.17, 14.24], [1.73, 5.17, 16.84], [-3.42, 10.33, 16.07], [-1.73, 1.72, 7.53], [0.0, 6.9, 8.46], [0.0, 8.63, 10.46], [1.73, 6.9, 11.43], [-0.01, 6.89, 13.39], [-1.73, 1.73, 14.3], [-1.81, 8.69, 17.27], [-3.45, 3.45, 16.22], [1.73, 5.18, 30.72], [-0.42, 3.0, 29.94], [-1.3, 5.62, 29.95], [0.86, 7.76, 29.09], [0.43, 4.74, 28.15], [-2.16, 3.88, 28.15], [-0.0, 1.72, 27.22], [1.29, 6.47, 26.28], [-3.02, 2.14, 26.28], [-0.86, 4.31, 25.34], [-1.3, 1.28, 24.4], [-5.61, 5.6, 24.4], [-3.45, 3.44, 23.49], [-0.43, 3.0, 22.51], [-1.28, 5.61, 22.51], [-4.32, 6.04, 21.58], [0.43, 4.74, 20.64], [-2.14, 3.83, 20.7], [0.0, 1.72, 19.56], [1.38, 6.55, 18.86], [-3.25, 2.1, 18.86], [-3.45, 3.45, 30.72], [-2.15, 8.18, 29.94], [-6.48, 3.9, 29.95], [-4.32, 6.04, 29.09], [-4.75, 3.01, 28.15], [-3.89, 9.06, 28.15], [-1.73, 6.9, 27.22], [-3.89, 4.75, 26.28], [-4.75, 7.32, 26.28], [-2.59, 9.49, 25.34], [-3.02, 6.46, 24.4], [-0.43, 7.33, 24.4], [1.73, 5.17, 23.48], [-2.17, 8.18, 22.51], [-6.48, 3.89, 22.51], [0.86, 7.75, 21.58], [-4.76, 3.06, 20.7], [-3.88, 9.05, 20.64], [-1.73, 6.9, 19.57], [-3.66, 4.79, 18.86], [-4.83, 7.24, 18.86]], "largest_force_eV_per_A": 0.056}, "notes_on_the_results": {"warnings": ["The joined cell has rearranged, moving an atom of Nb in NbAs by 2.1 Å, and another search could end elsewhere.", "Alone, the slab of NbAs has rearranged, moving an atom of Nb by 2.1 Å, much as in the joined cell. Its bare levels are that slab's, and the work is measured against it.", "The new slab is one more start, and not a search of the face's reconstructions, and the second joined cell is one more placing. A lower joined cell would have a higher work, and could have another line-up and dipole. The comparison with measurements had each search's own bare slabs and joined cell, so it doesn't test a work that is found this way.", "The pairs of endings were ranked before this one was started again, and another could come first if it were too. The standard errors don't allow for that, or for a tie between endings."]}, "run_times": ["structure search with the learned potential PET-MAD and D3 (82 atoms): 143 s on 16 vCPUs (AMD EPYC).", "r²SCAN+rVV10 relaxation of a slab in our DFT code, 5 runs (40 to 82 atoms): 36 to 152 s each on 16 vCPUs (AMD EPYC).", "r²SCAN+rVV10 single point of a slab in our DFT code, 5 runs (40 to 82 atoms): 24 to 170 s each on 16 vCPUs (AMD EPYC).", "r²SCAN+rVV10 single point of a slab in our DFT code, 2 runs (82 atoms): 83 to 95 s each on 16 vCPUs (AMD EPYC).", "r²SCAN+rVV10 single point of a slab in our DFT code, 3 runs (40 to 42 atoms): 28 to 85 s each on 8 vCPUs (AMD EPYC, Intel Xeon).", "r²SCAN+rVV10 relaxation of a slab in our DFT code, 2 runs (40 to 82 atoms): 34 to 188 s each on 8 vCPUs (AMD EPYC).", "search of a film's placings with the learned potential PET-MAD and D3 (82 atoms): 54 s on 16 vCPUs (Intel Xeon)."]}